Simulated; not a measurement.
{"formula": "KNaZrS3", "space_group": "C2/c", "property": "spin–orbit splittings at the band edges", "method": {"name": "r²SCAN with spin–orbit coupling", "program": "dft", "known_error": "In our tests on 11 semiconductors with no atom heavier than tellurium, r²SCAN's split-off energies were typically 5% under the measured ones (in Carrier and Wei, arXiv:cond-mat/0403409), while its gaps are usually too narrow, and its spin splittings have had only one test against measurement (Sakano et al., arXiv:1205.3005)."}, "notes": ["The bands, and so the gap, were made self-consistent with spin–orbit coupling, with no atom moved.", "The crystal has an inversion, which with time reversal keeps every level twofold, so no band's spins are split.", "Coordinates of k are in the reciprocal axes of the conventional cell.", "The remaining notes are on the crystal's structure and ground state.", "The gap in r²SCAN+rVV10 is typically 20 to 30% too narrow, by our tests."], "structure": {"cell": {"a": 6.92, "b": 13.68, "c": 6.751, "beta": 103.06}, "sites": [["K", "4e", 0, 0.2468, 0.25], ["Na", "4e", 0, 0.924, 0.25], ["Zr", "4e", 0, 0.555, 0.25], ["S", "4e", 0, 0.728, 0.25], ["S", "8f", 0.234, 0.4543, 0.5015]], "relaxed_in": "r²SCAN+rVV10", "starting_structure": "a calculated one, made by putting other elements into a structure from the Materials Project or the Crystallography Open Database and relaxing it with the learned potential PET-OMat"}, "values": {"r²SCAN_gap_without_the_coupling_eV": 2.23, "r²SCAN_gap_with_the_coupling_eV": 2.23, "valence_top_at": "Γ", "conduction_bottom_at": "near k = (0.22, 1, 0.28)", "valence_spin_splitting_meV": 0, "valence_spin_splitting_coefficient_α_eV_Å": 0, "conduction_spin_splitting_meV": 0, "conduction_spin_splitting_coefficient_α_eV_Å": 0}, "ground_state": {"method": "r²SCAN+rVV10", "program": "dft", "energy_above_hull_meV_per_atom": 57, "magnetic_order": "none"}, "notes_on_the_results": {"notes": ["Without the coupling, the valence edge at Γ has three levels within 118 meV. With it, the second pair of levels there lies 39 meV lower than the first, and the third 118 meV lower. The closest fit to one threefold level has a split-off energy of 1.2 meV. That doesn't count as a value, since unrelated levels can fit so small an energy by chance.", "Without the coupling, the conduction edge isn't a threefold level that lies clear of the other bands, so it gets no split-off energy."]}, "run_times": {"this_property": ["r²SCAN single point, 2 runs (12 atoms): 14 s (36 k-points) and 29 s (135 k-points) on 4 vCPUs (Intel Xeon).", "r²SCAN single point with band energies (12 atoms, 36 k-points, bands at 80 k-points): 9 s on 16 vCPUs (Intel Xeon).", "r²SCAN single point with band energies, 2 runs (12 atoms, 36 k-points): 12 s (bands at 15 k-points) and 13 s (bands at 20 k-points) on 4 vCPUs (Intel Xeon).", "r²SCAN+SOC single point with band energies (12 atoms, 36 k-points, with a search for the band edges over many further k-points): 10 s on 16 vCPUs (Intel Xeon).", "Together these used 9.6 vCPU-minutes."]}}